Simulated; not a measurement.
{"formula": "Hf(HPO3)2", "space_group": "P-3m1", "property": "band gap", "method": {"name": "HSE06, without phonons or spin–orbit coupling, but for the values that name the coupling", "program": "dft"}, "notes": ["The change that spin–orbit coupling makes to the gap is from HSE06 made self-consistent with it."], "values": {"band_gap_eV": 6.71, "gap_type": "direct", "valence_top_at": "Γ", "conduction_bottom_at": "Γ", "least_direct_gap_eV": 6.71, "band_gap_with_spin_orbit_eV": 6.68, "least_direct_gap_with_spin_orbit_eV": 6.68}, "structure": {"cell": {"a": 5.433, "c": 5.253}, "sites": [["Hf", "1a", 0, 0, 0], ["H", "2d", "1/3", "2/3", 0.4258], ["P", "2d", "1/3", "2/3", 0.6913], ["O", "6i", 0.1787, 0.8213, 0.7759]], "relaxed_in": "r²SCAN+rVV10", "starting_structure": "a calculated one, made by putting other elements into a structure from the Materials Project or the Crystallography Open Database and relaxing it with the learned potential PET-OMat"}, "ground_state": {"method": "r²SCAN+rVV10", "program": "dft", "energy_above_hull_meV_per_atom": 0, "band_gap_eV": 5.47, "band_gap_with_spin_orbit_eV": 5.43, "magnetic_order": "none"}, "notes_on_the_results": {"on_the_method": {"known_error": "In our tests on 19 crystals other than halides to which it gave over 6 eV, HSE06 missed the measured gap, mostly an edge of absorption, by 0.65 eV on average, and was usually too narrow."}}, "run_times": {"this_property": ["HSE06 single point with band energies (11 atoms, 48 k-points, bands at 1 k-point): 5 s on 16 vCPUs (AMD EPYC 9R45).", "HSE06 single point (11 atoms, 36 k-points): 6 s on 16 vCPUs (AMD EPYC).", "HSE06+SOC single point (11 atoms, 36 k-points): 36 s on 16 vCPUs (Intel Xeon).", "Together these used 13 vCPU-minutes."]}}